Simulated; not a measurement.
{"formula": "Li3BiZn2O6", "space_group": "C2/m", "property": "band gap", "method": {"name": "HSE06, without phonons or spin–orbit coupling, but for the values that name the coupling", "program": "dft", "known_error": "In our tests on 31 oxides and halides of Zn, Cd, Ga, In, Ge, Sn or Sb, HSE06's gap was nearly always narrower than the measured one, by 0.55 eV on average."}, "notes": ["HSE06's band edges were sought on its k-mesh, at points where the ground state's bands lie at or near their edges, and where its own levels pointed to a narrower gap. So a place that symmetry doesn't fix is usually taken from those bands, and is only rough.", "The change that spin–orbit coupling makes to the gap is from HSE06 made self-consistent with it.", "Coordinates of k are in the reciprocal axes of the conventional cell."], "values": {"band_gap_eV": 3.11, "gap_type": "indirect", "valence_top_at": "near k = (0.4, 0, −0.62)", "conduction_bottom_at": "Γ", "least_direct_gap_eV": 3.21, "least_direct_gap_at": "Γ", "band_gap_with_spin_orbit_eV": 3.14, "least_direct_gap_with_spin_orbit_eV": 3.24}, "structure": {"cell": {"a": 5.317, "b": 9.213, "c": 5.226, "beta": 109.61}, "sites": [["Li", "2a", 0, 0, 0], ["Li", "4g", 0, 0.3213, 0], ["Bi", "2d", 0, 0.5, 0.5], ["Zn", "4h", 0, 0.1662, 0.5], ["O", "4i", 0.2487, 0, 0.7348], ["O", "8j", 0.2425, 0.3354, 0.7395]], "relaxed_in": "r²SCAN", "starting_structure": "a calculated one, made by putting other elements into a structure from the Materials Project or the Crystallography Open Database and relaxing it with the learned potential PET-OMat"}, "ground_state": {"method": "r²SCAN", "program": "dft", "energy_above_hull_meV_per_atom": 18, "band_gap_eV": 1.97, "band_gap_with_spin_orbit_eV": 2.0, "magnetic_order": "none"}, "run_times": {"this_property": ["HSE06 single point with band energies, 2 runs (12 atoms): 5 s (36 k-points, bands at 1 k-point) and 9 s (80 k-points, bands at 5 k-points) on 16 vCPUs (AMD EPYC).", "HSE06+SOC single point with band energies (12 atoms, 36 k-points, bands at 1 k-point): 31 s on 16 vCPUs (AMD EPYC).", "Together these used 12 vCPU-minutes."]}}